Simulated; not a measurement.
{"formula": "BaB6", "space_group": "Pm-3m", "property": "the elastic constants, and the bulk, shear and Young's moduli", "method": {"name": "small strains, starting from the crystal as relaxed in MS2", "program": "VASP 6.6.1", "run_in": "MS2", "as_run": ["VASP strained the relaxed crystal, in MS2."], "in_general": "The cell is strained slightly along each independent direction, its atoms are relaxed, and the elastic constants are read from the stresses, in the ground state's own method and magnetic order. The moduli are Hill's means for a dense polycrystal at 0 K. They say how a perfect crystal gives at first, and nothing of when it yields or breaks. Our DFT code, VASP or ABINIT gives the forces and stresses, and our own scripts fit the constants to them. Outside our DFT code they also relax the atoms, and they correct VASP's stress for its cutoff."}, "notes": ["VASP strained the relaxed crystal, in MS2."], "values": {"bulk_modulus_in_GPa": 155, "shear_modulus_in_GPa": 141, "Young's_modulus_in_GPa": 325}, "structure": {"cell": {"a": 4.245}, "sites": [["Ba", "1a", 0, 0, 0], ["B", "6f", 0.2048, 0.5, 0.5]], "relaxed_in": "MS2", "starting_structure": "a measured one from the Crystallography Open Database"}, "notes_on_the_results": {"notes": ["Elastic constants in GPa (atoms relaxed under strains of about 2%): C₁₁ = 416, C₁₂ = 24.8, C₄₄ = 113.", "A polycrystal, by Hill's mean: bulk modulus 155 GPa, shear modulus 141 GPa, Young's modulus 325 GPa, Poisson's ratio 0.15."]}, "run_times": {"this_calculation": ["The learned potential PET-OMat, finite-difference Hessian to precondition DFT's relaxation, 2 runs (7 atoms): 11 s each on 4 vCPUs (AMD EPYC).", "VASP, MS2 relaxation in a fixed cell for the elastic constants, 2 runs (7 atoms, 16×16×16 k-mesh, 3 steps): 5.3 to 5.8 min each on 16 vCPUs.", "Together these used 3.0 vCPU-hours."]}}